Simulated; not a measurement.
{"formula": "La2MoO6", "space_group": "P2_1/c", "property": "barrier to an ion's migration", "of": {"ion": "La", "charge": 3, "mechanism": "vacancy", "path": "the easiest that leads in all three directions"}, "method": {"name": "r²SCAN in a supercell, on paths from nudged elastic bands in the learned potential PET-MAD", "program": "The DFT code, with UPET 0.3.1 and ASE 3.30 for the paths", "known_error": ""}, "notes": ["The barrier is the least energy, above the lowest form of one isolated vacancy, at which the hops that were found join into one network in three directions. The energy to make the vacancy, its binding to other defects, and zero-point motion are left out.", "The supercell has 72 atoms and repeats every 11.1 Å, with the crystal's lattice held. The vacancy is made by removing La³⁺, against a uniform background charge, so no polaron goes with it. A real vacancy may take a lower charge than that.", "The potential's own figures and the size corrections come from structures that the learned potential PET-MAD relaxed and DFT didn't. The potential was trained on r²SCAN, and has no notion of charge.", "Each energy has its own size correction, for the strain between the defect and its periodic copies, which the potential finds in a cell of 288 atoms. By a sum over point charges, the charge's interaction with its copies makes the barrier too high by about 1.9 eV divided by the static permittivity, which wasn't calculated.", "The search follows a limited number of forms and hops, and can miss a lower path.", "Fixed settings of the search for hops, unless a run says otherwise: BFGS relaxes the defect's forms to 0.015 eV/Å or for 150 steps, whichever comes first. Each hop is first relaxed halfway along, in up to 5 of the roomiest ways past the atoms in between. Only hops that may bear on a barrier, and a few more, get a band, by one of those ways. Another way gets one only if its middle lies below that band's top, so a lower way can be missed. A band starts with 5 to 9 images between its ends, and has springs of 1 eV/Å² and the improved tangent. FIRE moves it to 0.3 eV/Å or for 25 steps, and then, with its top image climbing and looser limits for the others, to 0.04 eV/Å or for 80 steps. A band that passes a resting place is split there. A top image that hasn't settled is then moved on its own, by BFGS. A hop is given up if its ends relax to other places, if over 0.12 eV/Å is left on its top image, or if an atom jumps over 2.2 Å between images. In a larger cell BFGS relaxes each form and saddle to 0.01 eV/Å or for 110 steps, with a saddle kept from moving along its unstable mode, or along its band if none is found. It counts as lost there if its fastest atom's distance to one of its 4 nearest neighbours changes by over 0.3 Å. Any band still running 120 minutes into the search is stopped, and so is any relaxation at 180 minutes.", "Fixed settings of the denser bands in PET-MAD: up to 12 hops that still have no saddle, and may decide the easiest path or the barrier that was asked for, get such bands from two starts, and keep the lower. Those have 7 to 35 images between their ends, whatever number the run has set, and springs of 5 eV/Å². FIRE moves them whole for up to 250 steps, and only then do their top images climb, by BFGS. They are given up 220 minutes into the search, and in this potential the search's other two limits on time are 180 minutes longer than usual.", "Fixed settings of DFT's correction of a hop: it takes up to 10 quasi-Newton steps, which start from the potential's force constants and move no atom over 0.2 Å. They end once the next is predicted to change the energy by under 0.02 eV, or 0.06 after the last that is allowed, and that change is added. A saddle whose first forces reach 0.15 eV/Å (rms) is also tested by a step off it, if any step is left.", "The remaining notes are on the crystal's structure and ground state.", "The gap in r²SCAN is typically 20 to 30% too narrow, by our tests."], "caution": "The crystal's structure or ground state is in some doubt; see the notes after the results.", "structure": {"cell": {"a": 5.565, "b": 6.258, "c": 9.153, "beta": 122.11}, "sites": [["La", "4e", 0.2842, 0.0862, 0.7507], ["Mo", "2a", 0, 0, 0], ["O", "4e", 0.094, 0.059, 0.2286], ["O", "4e", 0.2082, 0.7357, 0.0747], ["O", "4e", 0.3372, 0.1481, 0.0482]], "relaxed_in": "r²SCAN", "starting_structure": "a calculated one from the Materials Project"}, "values": {"barrier_in_all_three_directions_eV": 1.7, "hops_calculated_in_DFT": [{"between": "two La sites", "length_Å": 3.95, "saddle_above_the_lowest_form_eV": 1.43}, {"between": "two La sites", "length_Å": 4.44, "saddle_above_the_lowest_form_eV": 1.7}], "neighbours_of_the_moving_ion": {"at_the_limiting_saddle": "5 O at 2.22 to 2.47 Å and 2 Mo at 3.12 to 3.24 Å", "nearest_other_atom_there": "O at 3.39 Å", "nearest_O_there_had_they_not_moved": "1.56 to 2.60 Å", "nearest_O_when_it_is_on_its_lattice_site": "7 at 2.39 to 2.64 Å"}, "size_correction_in_the_barrier_eV": -0.08, "by_the_learned_potential_alone": {"barrier_in_all_three_directions_eV": 1.57, "energies_along_the_limiting_hop_without_size_correction_eV": [0.0, 0.17, 0.44, 1.07, 1.65, 1.45, 1.26, 1.07, 0.6, 0.24, 0.04], "limiting_hop_bows_by_Å": 0.6}}, "ground_state": {"method": "r²SCAN", "program": "dft", "energy_above_hull_meV_per_atom": 92, "magnetic_order": "none"}, "notes_on_the_results": {"notes": ["The path also needs 1 other kind of hop, with a lower saddle, which this calculation left to the potential.", "On the potential's vacancy and saddle, r²SCAN found forces of 0.16 eV/Å (rms). Relaxing them in r²SCAN moved atoms by up to 0.09 Å. That took 1 step for the vacancy and 1 step for the saddle.", "Of 7 candidate hops, the potential has a finished band for 5. With no correction for the cell's size, it has the limiting hop's top at 1.65 eV. The lowest hops that this calculation left to the potential are one of 4.10 Å, with its top at 0.74 eV; one of 5.01 Å in the bc plane, at 2.25 eV; one of 5.57 Å along a, at 2.75 eV. Those with no finished band include one of 5.39 Å, whose roughly relaxed middle lies at 1.91 eV.", "The easiest path, which crosses the crystal in the (1 0 −2) plane, takes 1.43 eV, by a calculation that rests partly on structures which only the potential relaxed.", "In the supercell the potential has 1.33 eV for the saddle that limits its own easiest path, and on the same structures, with no atom moved, a second potential, PET-OMat, has 1.22 eV.", "The remaining notes are on the crystal's structure and ground state.", "The crystal lies 92 meV per atom above another structure of this formula, one from the Materials Project in space group I4_1/acd."]}, "run_times": {"this_property": ["The learned potential PET-MAD, relaxations and nudged elastic bands for a vacancy's hops, then single points of the smaller cell in PET-OMat (71 atoms, at least 5 paths, minima and saddles relaxed again with 287 atoms): 32 min on 16 vCPUs (AMD EPYC).", "The learned potential PET-MAD, finite-difference Hessian to precondition DFT's steps, 3 runs (71 atoms): 56 to 68 s each on 4 vCPUs (AMD EPYC), summing to 3.1 min.", "r²SCAN single point, 8 runs (71 atoms, 1 k-point, charged cell): 27 to 46 s each on 4 vCPUs (Intel Xeon), summing to 4.9 min.", "Together these used 9.1 vCPU-hours."]}}